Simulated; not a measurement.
{"formula": "Tl3Bi3NpS8", "space_group": "R-3m", "property": "orbital make-up of the electronic states", "method": {"name": "r²SCAN+rVV10, with Löwdin's projections of the states", "program": "our DFT code", "known_error": "In our tests on 61 crystals, our DFT code and VASP agreed within 0.05 eV on a centre and 1 point on a share nine times in ten, but another choice of orbitals often changes a share by 10 to 60% of itself, and typically moves a centre by 0.1 eV, or by 0.3 for an early metal's d and 0.7 for a metal's p."}, "notes": ["Our DFT code projects the states on free atoms' orbitals, made orthogonal by Löwdin's method, and our own script averages over energy, so counts and shares are approximate.", "A shell's centre is the mean energy of the middle 80% of its filled states, over all its element's atoms, and its marks are the means around their 10% and 90% points. Its count includes its share of the bonds, so a formally empty shell has one too.", "Energies are from the valence-band top, and states are counted down to −12 eV, or −17 for Tl 6s, Tl 6p, Bi 6s, Bi 6p, Np 6d and S 3p. A shell may have gaps between its marks, so its centre is a mean and needn't be a level. Weight in a distant band can pull a mark far out, and the centre too.", "In reality the 5f states of Np are much changed by spin–orbit coupling and by correlation, which are left out, so their figures are only a rough guide.", "The shares of the highest filled and the lowest empty state are means over any states that are degenerate with them. Those within 0.3 eV can differ, since a flatter band nearby can outweigh that state.", "The rest of the states lies in shells that aren't named, such as most elements' outer s, or in no orbital, as between the atoms. Most metals' empty p shells aren't projected on, so their neighbours' counts and shares take in part of that weight.", "The d shell of Np is wide enough to take in part of the neighbours' states, so its weight in the filled states can be too high.", "These states are calculated without spin–orbit coupling, which would split Bi 6p and Tl 6p, and could mix or swap the make-up of the band edges.", "The remaining notes are on the crystal's structure and ground state.", "A partly filled 5f shell has several states in r²SCAN, and a calculation can end in one that is up to 0.1 eV per atom above the lowest, with another gap and another ranking of the magnetic orders.", "The ground state's moments on neptunium are the spins alone, without the orbital moments that spin–orbit coupling brings. The real moments on neptunium, and their order, may be quite different, or they may vanish.", "r²SCAN puts the filled 5f levels of neptunium too high and the empty ones too low, so the real gap may be much wider than r²SCAN's.", "The ground state's band edges weren't searched for again with spin–orbit coupling, so its gap with that may be too wide. The ground state's two gaps alone don't show whether spin–orbit coupling has inverted the bands.", "With spin–orbit coupling a gap in r²SCAN+rVV10 is usually too narrow, unless the bands are inverted, so it needn't be nearer the real one than the gap without.", "r²SCAN+rVV10 can choose the wrong magnetic order, or give one to a crystal that really has none."], "caution": "The crystal's structure or ground state is in some doubt; see the notes after the results.", "structure": {"cell": {"a": 8.119, "c": 22.254}, "sites": [["Tl", "9d", 0.5, 0, 0.5], ["Bi", "9e", 0.5, 0, 0], ["Np", "3a", 0, 0, 0], ["S", "6c", 0, 0, 0.2625], ["S", "18h", 0.1601, 0.8399, 0.0679]], "relaxed_in": "r²SCAN+rVV10", "starting_structure": "a calculated one from the Alexandria database"}, "values": {"filled_shells": {"Tl 6s": {"electrons_per_atom": 1.9, "centre_eV": -4.31, "lower_mark_eV": -5.7, "upper_mark_eV": -0.8}, "Tl 6p": {"electrons_per_atom": 0.9, "centre_eV": null, "lower_mark_eV": null, "upper_mark_eV": -1.3}, "Bi 6s": {"electrons_per_atom": 2.0, "centre_eV": -10.02, "lower_mark_eV": -13.6, "upper_mark_eV": -2.7}, "Bi 6p": {"electrons_per_atom": 2.1, "centre_eV": null, "lower_mark_eV": null, "upper_mark_eV": -2.3}, "Np 6d": {"electrons_per_atom": 2.3, "centre_eV": null, "lower_mark_eV": null, "upper_mark_eV": -1.1}, "Np 5f": {"electrons_per_atom": 3.9, "centre_eV": -0.82, "lower_mark_eV": -1.9, "upper_mark_eV": -0.3}, "S 3p": {"electrons_per_atom": 4.6, "centre_eV": -2.36, "lower_mark_eV": -4.7, "upper_mark_eV": -0.9}}, "shares_within_0.3_eV_of_the_valence_band_top_percent": {"S 3p": 42, "Np 5f": 39, "Tl 6s": 6, "Bi 6s": 5, "Tl 6p": 3, "Np 6d": 2, "Bi 6p": 1, "the rest": 2}, "shares_within_0.3_eV_of_the_conduction_band_bottom_percent": {"Tl 6p": 35, "Np 5f": 22, "Bi 6p": 20, "S 3p": 7, "Tl 6s": 1, "the rest": 15}, "shares_of_the_highest_filled_state_percent": {"S 3p": 57, "Tl 6s": 21, "Bi 6s": 11, "Np 6d": 9, "the rest": 2}, "shares_of_the_lowest_empty_state_percent": {"Tl 6p": 42, "Bi 6p": 24, "Np 5f": 13, "S 3p": 2, "the rest": 19}}, "ground_state": {"method": "r²SCAN+rVV10", "program": "our DFT code", "energy_above_hull_meV_per_atom": 10, "magnetic_order": "antiferromagnetic", "kind_of_order_is_decided_in_this_method": false}, "notes_on_the_results": {"notes": ["Part of Tl 6p lies far down, among the s bands, which pull its lower mark down to −12.8 eV, and can pull its centre too, which comes out at −4.67 eV, so neither is given as a value.", "Part of Bi 6p lies far down, among the s bands, which pull its lower mark down to −11.8 eV, and can pull its centre too, which comes out at −4.39 eV, so neither is given as a value.", "Part of Np 6d lies far down, among the s bands, which pull its lower mark down to −12.6 eV, and can pull its centre too, which comes out at −4.68 eV, so neither is given as a value.", "The remaining notes are on the crystal's structure and ground state.", "Its orders lie further apart than couplings of spins could put them, mostly by their fillings of the 5f orbitals, so the order is in doubt."]}, "run_times": {"this_property": ["Our DFT code, r²SCAN+rVV10 single point with density of states (30 atoms, 5×5×5 k-mesh, 8×8×8 k-mesh for the density of states, spin-polarised): 2.0 min on 16 vCPUs (AMD EPYC)."]}}